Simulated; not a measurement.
{"formula": "BaZr(AsO4)2", "space_group": "C2/m", "property": "spin–orbit splittings at the band edges", "method": {"name": "r²SCAN with spin–orbit coupling", "program": "dft", "known_error": "In our tests on 11 semiconductors with no atom heavier than tellurium, r²SCAN's split-off energies were typically 5% under the measured ones (in Carrier and Wei, arXiv:cond-mat/0403409), while its gaps are usually too narrow, and its spin splittings have had only one test against measurement (Sakano et al., arXiv:1205.3005)."}, "notes": ["The bands, and so the gap, were made self-consistent with spin–orbit coupling, with no atom moved.", "The crystal has an inversion, which with time reversal keeps every level twofold, so no band's spins are split.", "Coordinates of k are in the reciprocal axes of the conventional cell.", "The remaining notes are on the crystal's structure and ground state.", "The gap in r²SCAN is typically 20 to 30% too narrow, by our tests."], "values": {"r²SCAN_gap_without_the_coupling_eV": 4.51, "r²SCAN_gap_with_the_coupling_eV": 4.51, "valence_top_at": "zone-boundary point k = (1, 0, 0)", "conduction_bottom_at": "zone-boundary point k = (1, 0, −0.5)", "valence_spin_splitting_meV": 0, "valence_spin_splitting_coefficient_α_eV_Å": 0, "conduction_spin_splitting_meV": 0, "conduction_spin_splitting_coefficient_α_eV_Å": 0}, "structure": {"cell": {"a": 8.633, "b": 5.59, "c": 7.992, "beta": 93.53}, "sites": [["Ba", "2a", 0, 0, 0], ["Zr", "2c", 0, 0, 0.5], ["As", "4i", 0.3689, 0, 0.7183], ["O", "4i", 0.233, 0, 0.5587], ["O", "4i", 0.3069, 0, 0.9104], ["O", "8j", 0.0199, 0.2527, 0.3067]], "relaxed_in": "r²SCAN", "starting_structure": "a calculated one from the Materials Project"}, "ground_state": {"method": "r²SCAN", "program": "dft", "energy_above_hull_meV_per_atom": 0, "magnetic_order": "none"}, "notes_on_the_results": {"notes": ["Without the coupling, neither edge is a threefold level that lies clear of the other bands, so no split-off energy is given."]}, "run_times": {"this_property": ["r²SCAN+SOC single point with band energies (12 atoms, 48 k-points, with a search for the band edges over many further k-points): 10 s on 16 vCPUs (AMD EPYC)."]}}